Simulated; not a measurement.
{"formula": "MgWO4", "space_group": "P2/c", "property": "the elastic constants, and the bulk, shear and Young's moduli, in HSE06", "method": {"name": "small strains in HSE06, starting from the crystal as relaxed in HSE06", "program": "dft", "run_in": "HSE06", "as_run": ["The DFT code strained the relaxed crystal in HSE06. Its stresses are corrected for a coarse k-mesh by runs of r²SCAN."], "in_general": "The crystal is relaxed in HSE06, with D3 dispersion if its ground state is in HSE06+D3 or has layers, chains or molecules, and strained slightly along each independent direction, in its magnetic order. Each cell's atoms are relaxed on a coarse k-mesh, and r²SCAN's change of stress on a fine one corrects for that, except in magnetic, correlated or nearly gapless insulators. The moduli are Hill's means at 0 K. The DFT code relaxes the crystal and each strained cell's atoms, and gives the stresses. Our own scripts combine them and fit the constants."}, "notes": ["The DFT code strained the relaxed crystal in HSE06. Its stresses are corrected for a coarse k-mesh by runs of r²SCAN."], "values": {"bulk_modulus_in_HSE06_in_GPa": 146, "shear_modulus_in_HSE06_in_GPa": 66, "Young's_modulus_in_HSE06_in_GPa": 171}, "structure": {"cell": {"a": 4.691, "b": 5.686, "c": 4.918, "beta": 90.69}, "sites": [["Mg", "2e", 0, 0.1727, 0.25], ["W", "2f", 0.5, 0.6816, 0.25], ["O", "4g", 0.2438, 0.1247, 0.6008], ["O", "4g", 0.2857, 0.3927, 0.0628]], "relaxed_in": "HSE06", "starting_structure": "a measured one from the Crystallography Open Database"}, "notes_on_the_results": {"notes": ["Elastic constants in GPa (atoms relaxed under strains of about 1%, x along a and y in the plane of a and b): C₁₁ = 231, C₁₂ = 95.3, C₁₃ = 101, C₂₂ = 221, C₂₃ = 92.8, C₃₃ = 297, C₄₄ = 75.5, C₅₅ = 90.1, C₆₆ = 39.2, C₁₅ = 11.6, C₂₅ = −1.9, C₃₅ = 22.8, C₄₆ = −21.1.", "A polycrystal, by Hill's mean: bulk modulus 146 GPa, shear modulus 65.6 GPa, Young's modulus 171 GPa, Poisson's ratio 0.30.", "Held at the hybrid's lattice and not its own, and with its atoms relaxed, r²SCAN gives a bulk modulus of 149 GPa and a shear modulus of 66.6 GPa."]}, "run_times": {"this_calculation": ["r²SCAN relaxation in a fixed cell for the elastic constants, 9 runs (12 atoms, 150 k-points): from 11 s (5 steps) to 73 s (7 steps) on 16 vCPUs, summing to 4.7 min.", "HSE06 relaxation in a fixed cell for the elastic constants, 8 runs (12 atoms, 36 k-points): from 38 s (3 steps) to 5.3 min (6 steps) on 16 vCPUs, summing to 16 min.", "r²SCAN single point for the elastic constants, 16 runs (12 atoms): from 2 s to 11 s (both of those: 36 k-points) on 4 vCPUs, summing to 96 s.", "Together these used 5.5 vCPU-hours."]}}